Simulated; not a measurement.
{"formula": "MnFe2O4", "space_group": "Fd-3m", "property": "relaxed structure and ground state", "method": {"name": "r²SCAN+D3", "program": "dft", "in_general": "The crystal is relaxed with density functional theory in a plane-wave PAW code, using r²SCAN+D3, with spin. That is r²SCAN, a meta-GGA functional, with the D3(BJ) correction for dispersion forces. DFT starts from a learned potential's guess (PET-MAD or PET-OMat) where that lies near the starting structure, and from the starting structure too where the guess goes far. A few collinear magnetic orders are tried wherever a moment survives, and the relaxation keeps the starting symmetry unless such an order lowers it. All this is at 0 K, for perfectly ordered crystals, without zero-point energy, spin–orbit coupling or a Hubbard U. D3 adds an attraction between pairs of atoms, whose strength goes by their elements and their numbers of neighbours. It is used with Becke–Johnson damping and without its three-body term. D4 has one, but its pair terms differ too, since they depend on charges and have other fitted numbers. In the binding between layers, chains or molecules, that difference outweighed the triples in about half of 38 crystals that we compared. For some elements the pairs' strength can change abruptly with the number of neighbours, which put steps of up to 75 meV per atom in the energies of their measured crystals as we scaled the cells. Such steps turned up with Cr, Mn, Fe, Co, Ni, Ge, Mo, Tc, Ru, Pd, In, Sn, W, Re, Tl and Pb, though seldom with some of them.", "caveats": ["The ground state's runs didn't search the filling of the open d or f shell, so a state of lower energy, perhaps with a gap, may have been missed.", "It is calculated as a normal spinel, with all the Mn on the tetrahedral sites. Real samples are partly inverted."]}, "notes": ["The dispersion term of r²SCAN+D3 can change abruptly with an atom's number of neighbours. As we scaled measured crystals' cells, this put steps of up to 75 meV per atom in the energies of some with Mn, and of up to 43 meV per atom in the energies of some with Fe. We didn't check this crystal or its elements' references for such a step. One could make its cell and energy wrong."], "caution": "Some of these results are doubtful; see the notes after them.", "structure": {"origin_choice": 2, "cell": {"a": 8.436}, "sites": [["Mn", "8a", 0.125, 0.125, 0.125], ["Fe", "16d", 0.5, 0.5, 0.5], ["O", "32e", 0.259, 0.259, 0.259]], "relaxed_in": "r²SCAN+D3", "starting_structure": "a measured one from the Crystallography Open Database", "before_relaxation": {"space_group": "Fd-3m", "origin_choice": 2, "cell": {"a": 8.498}, "sites": [["Mn", "8a", 0.125, 0.125, 0.125], ["Fe", "16d", 0.5, 0.5, 0.5], ["O", "32e", 0.2639, 0.2639, 0.2639]]}}, "values": {"volume_Å3_per_atom": 10.72, "density_g_per_cm3": 5.1, "formation_energy_eV_per_atom": -1.814, "band_gap_eV": 0.0, "magnetic_order": "ferrimagnetic", "net_spin_moment_μB_per_formula_unit": 5.0, "largest_atomic_spin_moment_μB": 3.86}, "measured": ["The calculation began from the structure of COD 1528316 (Antic et al., The Journal of Physical Chemistry B, 2004)."], "notes_on_the_results": {"notes": ["Relaxed MnFe₂O₄: space group Fd-3m, 14 atoms in the primitive cell, 10.72 Å³ per atom, 5.10 g/cm³", "Neighbours: Mn has 4 O at 1.96 Å [MnO₄ tetrahedron]. Fe has 6 O at 2.04 Å [FeO₆ octahedron, angles 86 to 94°]. O has 1 Mn at 1.96 Å and 3 Fe at 2.04 Å. The shortest Fe–Fe distance is 2.98 Å, Mn–Fe 3.50 Å and Mn–Mn 3.65 Å.", "Formation energy: −1.814 eV per atom, from antiferromagnetic δ-Mn (space group Im-3m, not its usual form), ferromagnetic bcc Fe (space group Im-3m) and O₂ molecules.", "D3's coefficients for Mn aren't steady in this crystal. As its lengths go from 85% to 102%, their change moves D3's energy by 26 meV per atom, by the program s-dftd3. In our tests of HSE06+D3, crystals in which it moved by over 8 meV per atom typically came out 2% larger in volume than in r²SCAN+rVV10, and others 3% smaller. So this cell and its energy may be false.", "Magnetism: ferrimagnetic, with a net moment of 5.00 μB per formula unit (μ₀M = 0.776 T). Spins are parallel out to 2.98 Å, and opposed in all of the Fe–Mn pairs at 3.50 Å and in none of the Mn–Mn pairs at 3.65 Å. The moments within atomic spheres, whose radii are about 0.4 of each atom's shortest bond and so grow with it, are Mn −3.66, Fe 3.86, O 0.26 μB.", "This is the lowest state found from ten collinear starts. On the structure relaxed from parallel spins, rougher runs with fewer k-points give the states these energies in meV per Mn or Fe atom, by the share of pairs that are opposed: this order (none of Fe–Fe at 3.02 Å, all of Fe–Mn at 3.55 Å and none of Mn–Mn at 3.70 Å), −250; half of Fe–Fe at 3.02 Å, 3/4 of Fe–Mn at 3.55 Å and none of Mn–Mn at 3.70 Å, −205; 2/3 of Fe–Fe at 3.02 Å, half of Fe–Mn at 3.55 Å and half of Mn–Mn at 3.70 Å, −165; parallel, 0. With each relaxed and with the full k-points, this state lies 297 meV per Mn or Fe atom below parallel spins. The list leaves out further states, from −161 up.", "Band gap (r²SCAN+D3): none, as the valence and conduction bands overlap, by at least 0.03 eV. The density of states at the Fermi level, averaged over about 0.1 eV, is 0.04 per eV per atom. Its spin polarisation is 100%, in favour of the minority spin. It is a half-metal: the majority spin has a gap of 3.93 eV, with the Fermi level 0.85 eV above the gap's lower edge."], "on_the_method": {"caveats": ["D3's coefficients for Mn aren't steady in this crystal. As its lengths go from 85% to 102%, their change moves D3's energy by 26 meV per atom, by the program s-dftd3. In our tests of HSE06+D3, crystals in which it moved by over 8 meV per atom typically came out 2% larger in volume than in r²SCAN+rVV10, and others 3% smaller. So this cell and its energy may be false.", "D3's coefficients change steeply with this crystal's size, which may have given it a false cell, energy, modulus or magnetic order."]}}, "run_times": {"this_calculation": ["r²SCAN+D3 single point, 12 runs (14 atoms, spin-polarised): from 11 s (4×4×4 k-mesh) to 49 s (5×5×5 k-mesh, light settings) on 4 vCPUs, summing to 4.5 min.", "r²SCAN+D3 single point, 2 runs (28 atoms, 64 k-points, spin-polarised, light settings): 18 to 43 s each on 16 vCPUs (Intel Xeon).", "r²SCAN+D3 relaxation, 3 runs (14 atoms, spin-polarised): from 30 s (7×7×7 k-mesh, 2 steps) to 67 s (5×5×5 k-mesh, 6 steps) on 16 vCPUs (Intel Xeon), summing to 2.4 min.", "r²SCAN+D3 single point with band energies, 3 runs (14 atoms, 9×9×9 k-mesh, spin-polarised): from 10 s (bands at 8 k-points) to 19 s (bands at 178 k-points) on 16 vCPUs (Intel Xeon), summing to 44 s.", "s-dftd3, D3 dispersion energies at several volumes (14 atoms): 1 s on 4 vCPUs (AMD EPYC).", "Together these used 85 vCPU-minutes."]}}